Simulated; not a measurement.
{"formula": "Au2InSn3", "space_group": "Ibam", "property": "Bader charges", "method": {"name": "r²SCAN, with Bader's analysis of the density", "program": "our DFT code", "known_error": "In our tests on over 100 crystals, our DFT code's and VASP's mean charges of an element differed by 0.01 e in the median, and by about 0.3 e at most, in perchlorates, where our DFT code's match a calculation with all the electrons."}, "notes": ["Sites are numbered by element in the order of the structure's list, and are given only where an element's atoms differ by 0.05 e or more.", "A Bader charge is not an oxidation state: in a salt it's usually smaller, and in an alloy it also counts how the atoms share the space.", "Our own script averages the atoms' charges, and gives any maximum of the density on a bond between two like atoms of a non-metal or metalloid to those atoms.", "Electrons between the atoms, as in an electride, count as an atom's unless the density has a maximum there.", "The values leave out spin–orbit coupling.", "The remaining notes are on the crystal's structure and ground state.", "r²SCAN puts grey tin, the reference for Sn, about 0.1 eV per atom too far below white tin, the metal (against the real difference in Mehl et al., arXiv:2010.07168). So a metal's formation energy can be about 0.1 eV too high for each Sn atom, as our fit to measured intermetallics also finds, with a wide scatter. That changes its energy above the hull only where elemental Sn is a competing phase."], "structure": {"cell": {"a": 6.785, "b": 13.239, "c": 6.929}, "sites": [["Au", "8j", 0.2059, 0.3642, 0], ["In", "4c", 0, 0, 0], ["Sn", "4b", 0.5, 0, 0.25], ["Sn", "8g", 0, 0.2324, 0.25]], "relaxed_in": "r²SCAN", "starting_structure": "a calculated one from the Alexandria database"}, "values": {"mean_charges_e": {"Au": -0.98, "In": 0.43, "Sn": 0.51}, "charges_of_unlike_sites_e": {"Sn1": 0.54, "Sn2": 0.49}, "mean_basin_volumes_Å3": {"Au": 26.6, "In": 26.4, "Sn": 25.4}}, "ground_state": {"method": "r²SCAN", "program": "our DFT code", "energy_above_hull_meV_per_atom": 107, "magnetic_order": "none"}, "run_times": {"this_property": ["Our DFT code, r²SCAN single point with Bader charges (12 atoms, 300 k-points): 12 s on 16 vCPUs (AMD EPYC)."]}}